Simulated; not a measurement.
{"material": "amorphous SiO₂/largely crystalline HfO₂ with an oxide layer of 75% Y and 25% B", "family": "dipole layers between amorphous silica and largely crystalline hafnia", "design": {"dopant": "Y", "codopant": "B", "share": 25}, "added_cations_1e14_per_cm2": {"B": 1.81, "Y": 5.44}, "method": "Learned potentials made this structure. NEP89 quenched the two films, and PET-MAD relaxed them, and then, with every mass set to 25 u, melted the middle of the stack at 5000 K, held it at 3200 K for 4.5 ps, cooled it to 1400 K in 9 ps and then to 100 K, and relaxed it. r²SCAN at 500 eV (PAW, Γ point, dipole correction) then relaxed it for up to 12 steps, towards 0.12 eV/Å. Atoms tagged 0 stayed where the potentials put them, and those tagged 2 moved as one body. The undoped stacks' and crystalline oxides' values were calculated beforehand in the DFT code, with the same PAW files. A threshold shift is the vacuum step of a blank, which is the same stack with a layer of HfO₂, less this stack's.", "check_against_measurements": "This method missed its check: for six elements, differences between mean shifts were 0.32 V off, where 0.25 was allowed and predicting no change gives 0.44. That supports a large change's direction, and not its size. The other quantities are unchecked. No measured shift was compared for B. Measured with Y alone, in other stacks: −0.14 V for 0.1 nm of its oxide, and −0.22 V for 0.7 nm (Zheng et al., IEEE Transactions on Electron Devices, 2022).", "limits": "There is no silicon channel, gate metal or fixed charge, and the layer was put at the interface by hand. The potentials have no explicit long-range electrostatics. PET-MAD's energies favour large dipoles more than r²SCAN's do, so it probably exaggerates differences between layers. The slab's free faces can set its gap. The melt's height is fixed by an assumed volume for each oxide, which the added thickness mostly repeats.", "note": "This is one small glass. Its step scatters from glass to glass by 0.6 to 1.2 V, depending on the layer, so only the mean of many is a prediction. A state's shares are as the DFT code divides it among the atoms, and another division would give other shares.", "zero_of_the_shifts": "The blank only adds HfO₂ to HfO₂, which should shift nothing, yet its vacuum step lies 0.26 ± 0.05 V from that of the stack with no layer, for an unknown cause. So the zero of these shifts is unsure by about that much, and those from the blank were mostly more negative than the measured ones.", "threshold_shift_of_all_cells_V": {"mean": -0.289, "standard_error": 0.069, "cells": 127, "mean_from_the_stack_with_no_layer": -0.021}, "r2SCAN": {"vacuum_step_hafnia_less_silica_eV": -1.098, "slab_gap_eV": 4.245, "highest_filled_state_shares": {"Si": 0.04, "O": 0.95, "Hf": 0.0, "Y": 0.01, "B": 0.0}, "lowest_empty_state_shares": {"Si": 0.0, "O": 0.39, "Hf": 0.61, "Y": 0.0, "B": 0.0}, "threshold_shift_V": -0.298, "largest_force_left_eV_per_angstrom": 0.09, "dopants": {"B": {"effective_coordination_number": 2.98, "oxygen_bond_angstrom": 1.371, "share_of_its_oxygens_on_Si": 0.0, "share_of_its_oxygens_on_Hf": 0.83}, "Y": {"effective_coordination_number": 5.8, "oxygen_bond_angstrom": 2.286, "share_of_its_oxygens_on_Si": 0.44, "share_of_its_oxygens_on_Hf": 0.52}}, "Si_O_Si_bridges": 42, "oxygens_on_one_Si": 12, "O_O_bonds": 0}, "structure_from_the_learned_potentials": {"cell_angstrom": [10.5, 10.5, 29.0], "elements": "Si O O Si O O O O O O O O O O Si O O O O Si O Si O Si O O O Si O O Si O Si Si O O O O O Si O O Si Si Si Si Si O O O O O O Si Si O O O Si Si Si Si O O O O O O Si Si O O O O Hf O O Hf Hf O O Hf O O O O O Hf Hf O O Hf Hf O O Hf O O O O O Hf O O O Hf Hf Hf O O Hf O O O Hf O O O O O O O O Hf O Hf Hf Hf Hf O O O O O O O O Hf Hf Hf Hf O O O O O Y Y Y O B O B O O Y O O Y O O Y O O", "tags": "10011111001101001000000010101101100110010001010000011001001111001111100122122122222111111222112121112121222112121222112211221121211122121222111111111111111111111111", "positions_angstrom": [[5.47, 5.295, 10.083], [6.033, 1.217, 6.421], [3.886, 8.082, 8.737], [2.523, 1.506, 11.672], [0.6, 6.924, 13.492], [1.889, 5.912, 15.158], [0.185, 10.275, 10.037], [6.576, 1.866, 9.943], [4.447, 2.524, 8.148], [1.002, 2.716, 5.384], [8.849, 8.113, 13.625], [8.984, 1.644, 10.68], [8.086, 0.843, 8.107], [1.118, 7.87, 9.619], [3.244, 1.565, 8.677], [6.092, 9.52, 7.953], [1.766, 4.829, 12.137], [9.304, 9.105, 8.156], [6.905, 5.936, 6.15], [1.547, 9.244, 5.988], [5.449, 5.414, 8.4], [9.769, 4.477, 8.617], [0.288, 3.91, 7.517], [2.596, 6.413, 6.111], [7.181, 9.771, 14.897], [10.462, 9.365, 5.709], [9.622, 7.975, 10.916], [6.982, 0.121, 7.123], [6.562, 4.441, 10.854], [3.983, 4.78, 10.697], [2.14, 1.703, 5.999], [4.217, 3.705, 15.824], [6.11, 7.645, 11.913], [4.805, 9.402, 8.924], [7.857, 9.764, 6.055], [8.727, 3.258, 8.846], [3.184, 2.744, 12.456], [8.753, 5.523, 7.927], [1.642, 5.239, 5.513], [8.773, 8.757, 12.15], [5.622, 3.816, 6.249], [9.032, 7.354, 6.092], [8.516, 5.862, 6.363], [5.159, 4.33, 14.606], [4.952, 2.414, 6.597], [10.127, 0.688, 11.255], [9.152, 8.893, 6.521], [4.192, 6.049, 6.092], [2.104, 0.169, 5.447], [2.278, 7.878, 5.406], [9.487, 4.816, 5.502], [2.655, 1.874, 10.122], [5.735, 0.768, 12.612], [5.515, 5.344, 6.764], [2.284, 7.912, 8.488], [5.135, 9.673, 10.47], [2.138, 6.531, 7.666], [2.01, 1.713, 7.635], [10.246, 8.802, 9.521], [4.813, 10.143, 11.998], [3.316, 4.359, 12.116], [8.013, 1.915, 9.309], [3.814, 0.082, 8.515], [1.738, 9.137, 7.592], [10.386, 5.095, 9.959], [0.87, 1.493, 12.01], [5.592, 6.873, 10.607], [7.299, 8.717, 11.539], [8.444, 8.775, 15.118], [0.465, 4.179, 5.927], [3.65, 2.209, 5.65], [4.981, 8.627, 12.716], [7.177, 10.123, 23.549], [1.929, 3.112, 23.567], [7.143, 8.456, 19.477], [1.929, 10.117, 23.554], [4.372, 6.609, 23.616], [1.97, 8.511, 19.444], [5.801, 3.112, 22.075], [9.616, 3.116, 23.613], [7.176, 3.12, 23.543], [0.556, 10.118, 22.083], [9.618, 6.62, 23.606], [8.969, 3.78, 15.514], [9.428, 4.882, 12.798], [6.04, 6.557, 19.967], [5.949, 9.982, 19.952], [5.074, 3.127, 17.972], [7.36, 4.879, 19.458], [1.929, 6.62, 23.565], [4.372, 3.107, 23.61], [0.558, 3.119, 22.092], [1.987, 5.004, 19.538], [8.452, 9.656, 18.694], [9.941, 4.867, 21.797], [4.789, 6.502, 18.265], [1.965, 8.365, 21.603], [0.633, 10.116, 19.865], [7.73, 7.484, 15.814], [6.21, 3.226, 14.092], [7.213, 8.367, 21.598], [10.077, 6.55, 17.866], [9.94, 8.368, 21.791], [0.652, 6.519, 19.824], [1.968, 4.87, 21.61], [8.471, 8.368, 23.18], [3.221, 1.36, 23.188], [9.96, 10.228, 17.69], [3.213, 6.777, 19.503], [7.215, 4.875, 21.594], [1.947, 1.274, 19.512], [4.372, 10.11, 23.613], [4.268, 9.356, 15.821], [9.618, 10.118, 23.606], [8.468, 1.367, 23.177], [7.212, 1.368, 21.591], [3.458, 4.628, 18.122], [3.159, 10.115, 19.727], [9.94, 1.371, 21.793], [4.685, 1.361, 21.791], [0.658, 1.415, 17.937], [5.785, 8.236, 17.966], [4.69, 4.864, 21.8], [3.221, 8.359, 23.189], [5.996, 3.318, 19.793], [2.357, 4.429, 16.265], [8.468, 4.867, 23.18], [0.194, 5.938, 11.75], [5.802, 10.113, 22.08], [3.586, 1.886, 18.488], [8.395, 6.714, 18.888], [2.927, 8.86, 17.639], [1.965, 1.372, 21.603], [4.688, 8.361, 21.798], [8.914, 4.09, 18.484], [7.178, 6.619, 23.559], [1.206, 3.18, 19.961], [0.559, 6.618, 22.088], [5.807, 6.614, 22.086], [3.224, 4.861, 23.193], [9.92, 3.008, 17.126], [3.948, 7.076, 16.432], [6.098, 4.99, 17.862], [5.92, 1.612, 17.074], [6.623, 6.746, 13.124], [0.892, 4.9, 17.728], [7.286, 1.475, 15.208], [6.9, 2.548, 11.963], [8.12, 5.684, 14.555], [10.152, 6.445, 15.71], [3.614, 8.433, 16.557], [4.166, 4.873, 13.408], [0.7, 6.489, 14.771], [8.889, 1.349, 16.798], [9.687, 9.428, 15.866], [4.753, 10.352, 18.153], [9.479, 10.181, 12.325], [1.048, 3.088, 15.674], [10.256, 3.086, 13.759], [5.972, 5.56, 15.236], [8.557, 1.978, 13.444], [5.642, 7.835, 14.952], [3.217, 0.104, 12.049], [0.424, 8.309, 17.977]]}, "structure_after_r2SCAN": {"cell_angstrom": [10.5, 10.5, 29.0], "elements": "Si O O Si O O O O O O O O O O Si O O O O Si O Si O Si O O O Si O O Si O Si Si O O O O O Si O O Si Si Si Si Si O O O O O O Si Si O O O Si Si Si Si O O O O O O Si Si O O O O Hf O O Hf Hf O O Hf O O O O O Hf Hf O O Hf Hf O O Hf O O O O O Hf O O O Hf Hf Hf O O Hf O O O Hf O O O O O O O O Hf O Hf Hf Hf Hf O O O O O O O O Hf Hf Hf Hf O O O O O Y Y Y O B O B O O Y O O Y O O Y O O", "tags": "10011111001101001000000010101101100110010001010000011001001111001111100122122122222111111222112121112121222112121222112211221121211122121222111111111111111111111111", "positions_angstrom": [[5.461, 5.37, 10.059], [6.033, 1.217, 6.421], [3.886, 8.082, 8.737], [2.515, 1.599, 11.67], [0.638, 7.319, 13.151], [1.698, 5.868, 14.637], [0.244, 10.289, 10.015], [6.578, 1.897, 9.923], [4.447, 2.524, 8.148], [1.002, 2.716, 5.384], [8.73, 8.18, 13.564], [9.011, 1.636, 10.632], [8.086, 0.843, 8.107], [1.115, 7.869, 9.63], [3.244, 1.565, 8.677], [6.092, 9.52, 7.953], [1.756, 4.941, 11.999], [9.304, 9.105, 8.156], [6.905, 5.936, 6.15], [1.547, 9.244, 5.988], [5.449, 5.414, 8.4], [9.769, 4.477, 8.617], [0.288, 3.91, 7.517], [2.596, 6.413, 6.111], [6.995, 9.699, 14.86], [10.462, 9.365, 5.709], [9.554, 8.038, 10.832], [6.982, 0.121, 7.123], [6.561, 4.542, 10.846], [3.974, 4.832, 10.594], [2.14, 1.703, 5.999], [4.061, 3.911, 15.63], [6.06, 7.762, 11.849], [4.805, 9.402, 8.924], [7.857, 9.764, 6.055], [8.72, 3.276, 8.858], [3.175, 2.864, 12.413], [8.753, 5.523, 7.927], [1.642, 5.239, 5.513], [8.736, 8.821, 12.084], [5.622, 3.816, 6.249], [9.032, 7.354, 6.092], [8.516, 5.862, 6.363], [5.1, 4.491, 14.478], [4.952, 2.414, 6.597], [10.16, 0.706, 11.217], [9.152, 8.893, 6.521], [4.192, 6.049, 6.092], [2.104, 0.169, 5.447], [2.278, 7.878, 5.406], [9.487, 4.816, 5.502], [2.664, 1.912, 10.112], [5.731, 0.821, 12.65], [5.515, 5.344, 6.764], [2.284, 7.912, 8.488], [5.104, 9.742, 10.47], [2.138, 6.531, 7.666], [2.01, 1.713, 7.635], [10.254, 8.834, 9.496], [4.787, 10.221, 12.003], [3.292, 4.472, 12.019], [8.02, 1.921, 9.301], [3.814, 0.082, 8.515], [1.738, 9.137, 7.592], [10.44, 5.132, 9.885], [0.865, 1.558, 11.972], [5.562, 6.961, 10.549], [7.263, 8.827, 11.474], [8.388, 8.872, 15.048], [0.465, 4.179, 5.927], [3.65, 2.209, 5.65], [4.932, 8.704, 12.682], [6.759, 10.335, 23.174], [1.511, 3.324, 23.191], [6.742, 8.664, 19.094], [1.512, 10.329, 23.179], [3.955, 6.821, 23.24], [1.514, 8.649, 19.046], [5.384, 3.324, 21.7], [9.199, 3.328, 23.237], [6.759, 3.332, 23.167], [0.139, 10.33, 21.707], [9.2, 6.832, 23.231], [8.97, 4.087, 15.274], [9.471, 5.104, 12.65], [5.622, 6.765, 19.621], [5.478, 10.138, 19.545], [4.793, 3.238, 17.683], [7.028, 5.139, 19.124], [1.511, 6.832, 23.19], [3.955, 3.319, 23.235], [0.141, 3.331, 21.716], [1.567, 5.22, 19.179], [7.994, 9.902, 18.303], [9.524, 5.079, 21.422], [4.385, 6.619, 17.983], [1.547, 8.577, 21.228], [0.216, 10.348, 19.492], [7.907, 7.562, 15.938], [6.084, 3.32, 13.991], [6.796, 8.579, 21.222], [9.585, 6.749, 17.45], [9.522, 8.58, 21.416], [0.245, 6.732, 19.475], [1.55, 5.082, 21.234], [8.054, 8.58, 22.804], [2.803, 1.572, 22.813], [9.611, 10.498, 17.484], [2.8, 6.967, 19.181], [6.797, 5.087, 21.218], [1.617, 1.472, 19.165], [3.954, 10.322, 23.238], [3.932, 9.376, 15.48], [9.2, 10.33, 23.23], [8.05, 1.579, 22.801], [6.794, 1.58, 21.216], [3.144, 4.767, 17.902], [2.722, 10.258, 19.269], [9.523, 1.583, 21.417], [4.268, 1.573, 21.416], [0.403, 1.609, 17.58], [5.453, 8.324, 17.51], [4.273, 5.076, 21.425], [2.803, 8.571, 22.813], [5.701, 3.488, 19.476], [2.155, 4.612, 15.984], [8.051, 5.079, 22.805], [0.246, 6.117, 11.578], [5.385, 10.325, 21.705], [3.272, 2.055, 18.169], [8.011, 6.965, 18.696], [2.478, 8.87, 17.222], [1.547, 1.584, 21.228], [4.271, 8.573, 21.422], [8.652, 4.524, 18.094], [6.761, 6.831, 23.184], [0.752, 3.387, 19.554], [0.142, 6.83, 21.713], [5.39, 6.826, 21.71], [2.806, 5.073, 22.818], [9.73, 3.264, 16.913], [3.596, 7.09, 16.09], [5.744, 5.157, 17.59], [5.576, 1.684, 16.762], [6.568, 6.86, 13.045], [0.609, 5.186, 17.32], [7.035, 1.462, 15.01], [6.835, 2.648, 11.913], [8.113, 5.874, 14.318], [10.139, 6.775, 15.316], [3.232, 8.454, 16.181], [4.169, 5.059, 13.248], [0.652, 6.723, 14.38], [8.554, 1.683, 16.647], [9.525, 9.833, 15.584], [4.317, 10.469, 17.721], [9.498, 10.211, 12.288], [0.932, 3.188, 15.477], [10.189, 3.237, 13.599], [5.962, 5.686, 15.11], [8.46, 2.117, 13.366], [5.533, 7.921, 14.957], [3.207, 0.207, 12.072], [-0.073, 8.506, 17.68]]}, "run_times": ["melt and quench of 2 cells with the learned potential PET-MAD, 64 runs (164 atoms): 1,966 to 5,581 s each on 4 vCPUs (AMD EPYC, Intel Xeon).", "r²SCAN relaxation, 127 runs (164 atoms): 121 to 955 s each on 16 vCPUs (AMD EPYC, Intel Xeon).", "HSE06 single point, 4 runs (164 atoms): 541 to 671 s each on 16 vCPUs (AMD EPYC)."]}